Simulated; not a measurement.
{"formula": "PbSe", "space_group": "Fm-3m", "property": "an error bar on a formation energy", "method": {"name": "BEEF-vdW's ensemble, starting from the crystal as relaxed in r²SCAN+rVV10", "program": "VASP 6.6.1", "settings": {"compare": "elements"}, "run_in": "BEEF-vdW", "as_run": ["Energies in BEEF-vdW, by VASP. Each spread is one standard deviation over its ensemble of functionals, with the structures and densities held.", "The crystal was relaxed again in BEEF-vdW, and its volume grew by 6.9%."], "by_quantity": ["formation energy: BEEF-vdW, with its ensemble's spread"], "in_general": "The crystal, its elements and competing phases are relaxed in BEEF-vdW, a trained functional with an ensemble of variants (Wellendorff et al., 2012). Of our 124 nonmagnetic compounds, 65% had a measured enthalpy within one spread. BEEF-vdW's formation enthalpies were 0.18 eV per atom too shallow for insulators, 0.12 for carbides, nitrides and borides, and about right for intermetallics. The spread misses errors that all variants share, as in NiO. VASP gives the energies, their parts, forces and stresses, and ASE makes the ensemble's members from the parts. Our own scripts step the structures to their minima, take differences between phases, and work out the members' spread and shares."}, "notes": ["Energies in BEEF-vdW, by VASP. Each spread is one standard deviation over its ensemble of functionals, with the structures and densities held.", "It wasn't set against any competing phase."], "values": {"formation_energy_in_BEEF-vdW_in_eV_per_atom": -0.59, "spread_of_the_formation_energy_over_BEEF-vdW's_ensemble_in_eV_per_atom": 0.091}, "structure": {"cell": {"a": 6.14}, "sites": [["Pb", "4a", 0, 0, 0], ["Se", "4b", 0.5, 0.5, 0.5]], "relaxed_in": "r²SCAN+rVV10", "starting_structure": "a measured one from the Crystallography Open Database"}, "notes_on_the_results": {"notes": ["The crystal was relaxed again in BEEF-vdW, and its volume grew by 6.9%.", "Formation energy: −0.590 eV per atom, with a spread of 0.091, from fcc Pb (space group Fm-3m) and trigonal Se (space group P3_121)."], "on_the_method": {"uncertainty_of_the_calculation": {"formation energy": "0.09 eV per atom"}}}, "run_times": {"this_calculation": ["VASP, BEEF-vdW single point (2 atoms, 5×5×5 k-mesh, light settings): 10 s on 16 vCPUs (AMD EPYC).", "The learned potential PET-OMat, finite-difference Hessian to precondition DFT's relaxation, 4 runs (2 atoms): 9 to 11 s each on 4 vCPUs (AMD EPYC), summing to 41 s.", "VASP, BEEF-vdW relaxation, 4 runs (2 atoms): from 27 s (6×6×6 k-mesh, 3 steps) to 41 s (4×4×4 k-mesh, 3 steps) on 16 vCPUs (AMD EPYC), summing to 2.4 min.", "VASP, BEEF-vdW single point with its error ensemble, 3 runs: from 14 s (3 atoms, 288 k-points) to 15 s (1 atom, 15×15×15 k-mesh) on 16 vCPUs (AMD EPYC), summing to 44 s.", "Together these used 55 vCPU-minutes."]}}